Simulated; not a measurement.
{"formula": "SrSe", "space_group": "Fm-3m", "property": "an insulator's optical gap, which is its quasiparticle gap less the exciton's binding", "method": {"name": "G₀W₀ with the Bethe–Salpeter equation, starting from the crystal as relaxed in r²SCAN+rVV10", "program": "dft", "as_run": ["Optical gap by G₀W₀ and the Bethe–Salpeter equation, in the DFT code, from r²SCAN's states on its structure from r²SCAN+rVV10. Spin–orbit coupling, phonons and the ions' screening are left out."], "by_quantity": ["optical gap: G₀W₀ and the Bethe–Salpeter equation, for the lowest exciton, which may be dark or indirect; estimated for the indirect exciton, with the direct one at 4.38 eV"], "in_general": "The lowest singlet exciton's binding energy is taken off G₀W₀'s gap from r²SCAN, which copper can make 1 eV too low. Spin–orbit coupling, phonons and the ions' screening are left out. The result missed 45 measured optical gaps above 3 eV by 0.4 eV on average, against HSE06's 0.8. It was 0.3 eV too high in d⁰ and f⁰ oxides under 5 eV, probably partly because our basis is incomplete, and averaged 0.3 too low above 5 eV. The DFT code calculates the quasiparticle levels and solves the equation. Our own scripts extrapolate both in k-points and basis, subtract the binding from the gap, and use the Wannier–Mott formula for an exciton that is too wide.", "caveats": ["No parameter was fitted to measurement, but r²SCAN is G₀W₀'s usual start here because it came nearest to measured gaps in tests, which may have included this crystal."]}, "notes": ["Optical gap by G₀W₀ and the Bethe–Salpeter equation, in the DFT code, from r²SCAN's states on its structure from r²SCAN+rVV10. Spin–orbit coupling, phonons and the ions' screening are left out."], "values": {"optical_gap_by_G₀W₀_and_the_Bethe–Salpeter_equation_in_eV": "3.74 (estimated for the indirect exciton, with the direct one at 4.38 eV)", "energy_of_the_lowest_direct_exciton_by_G₀W₀_and_the_Bethe–Salpeter_equation_in_eV": 4.38, "excess_of_the_least_direct_gap_over_the_band_gap_by_G₀W₀_before_the_exciton_in_eV": 0.64, "binding_energy_of_the_exciton_that_the_optical_gap_counts_in_eV": 0.27, "band_gap_by_G₀W₀_before_the_exciton_in_eV": 4.01, "is_found_to_have_a_dark_or_weak_lowest_exciton_with_no_bright_line_within_0.4_eV_(counted_as_no_if_its_brightness_isn't_calculated)": false}, "structure": {"cell": {"a": 6.242}, "sites": [["Sr", "4a", 0, 0, 0], ["Se", "4b", 0.5, 0.5, 0.5]], "relaxed_in": "r²SCAN+rVV10", "starting_structure": "a measured one from the Crystallography Open Database"}, "notes_on_the_results": {"notes": ["Band gap by G₀W₀: 4.01 eV, indirect, from Γ to X. The least direct gap is 4.65 eV, at X.", "On r²SCAN's bands, all moved by one shift, the equation binds the lowest singlet exciton by 0.28 eV below the least direct gap, with an electronic permittivity of 4.18 in the random-phase approximation, after numerical corrections to the 0.29 and 0.28 eV that meshes of 1728 and 2744 k-points give. On G₀W₀'s own levels, by a run on a coarse mesh, that becomes 0.27 eV.", "The lowest singlet (3 states alike) is dark, with an oscillator strength under 0.0001 per nm³. It sets the optical gap all the same, since it can still absorb a little, by itself or with a phonon. The first bright line lies about 19 meV above it.", "Optical gap: 3.74 eV, with a numerical error of about 0.06 eV. That is an estimate of the indirect exciton's energy. Only the direct exciton is calculated, which lies at 4.38 eV, and the indirect one is taken to be bound as strongly. Light makes an indirect exciton only with a phonon, so absorption begins weakly."], "on_the_method": {"caveats": ["Optical gap: 3.74 eV, with a numerical error of about 0.06 eV. That is an estimate of the indirect exciton's energy."], "uncertainty_of_the_calculation": {"optical gap": "0.06 eV"}}}, "run_times": {"this_calculation": ["G₀W₀@r²SCAN quasiparticle energies with their ground state, 6 runs (2 atoms): from 4 s (2×2×2 k-mesh, 151 bands, 100 eV screening cutoff) to 10 min (2×2×2 k-mesh, 2,043 bands, 600 eV screening cutoff) on 4 vCPUs (Intel Xeon), summing to 15 min.", "r²SCAN single point, 2 runs (2 atoms): 2 s (5×5×5 k-mesh) and 2 s (9×9×9 k-mesh) on 4 vCPUs (Intel Xeon).", "r²SCAN single point with band energies, 5 runs (2 atoms): from 1 s (5×5×5 k-mesh, bands at 46 k-points) to 2 s (9×9×9 k-mesh, bands at 16 k-points) on 4 vCPUs, summing to 7 s.", "r²SCAN DFPT permittivity and Born charges with their ground state (2 atoms, 6×6×6 k-mesh, 6×6×6 k-mesh for the field's response in a reduced basis, 10×10×10 k-mesh for the sum of the electric susceptibility): 16 s on 4 vCPUs (Intel Xeon).", "BSE@r²SCAN singlet and triplet excitons with their ground state and RPA screening, 5 runs (2 atoms): from 4 s (108 k-points, 3 valence and 4 conduction bands, 49 empty bands in the screening, 50 eV screening cutoff) to 15 min (14×14×14 k-mesh, 3 valence and 4 conduction bands, 49 empty bands in the screening, 50 eV screening cutoff) on 16 vCPUs (Intel Xeon), summing to 19 min.", "BSE@G₀W₀@r²SCAN singlet exciton with its quasiparticle energies and ground state (2 atoms, 108 k-points, 3 valence and 4 conduction bands, 138 empty bands in the screening, 100 eV screening cutoff): 27 s on 16 vCPUs (Intel Xeon).", "Together these used 6.2 vCPU-hours."]}}